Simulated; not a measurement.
{"formula": "Y6MgRh2", "space_group": "Immm", "property": "orbital make-up of the electronic states", "method": {"name": "r²SCAN, with Löwdin's projections of the states", "program": "our DFT code", "known_error": "In our tests on 61 crystals, our DFT code and VASP agreed within 0.05 eV on a centre and 1 point on a share nine times in ten, but another choice of orbitals often changes a share by 10 to 60% of itself, and typically moves a centre by 0.1 eV, or by 0.3 for an early metal's d and 0.7 for a metal's p."}, "notes": ["Our DFT code projects the states on free atoms' orbitals, made orthogonal by Löwdin's method, and our own script averages over energy, so counts and shares are approximate.", "A shell's centre is the mean energy of the middle 80% of its filled states, over all its element's atoms, and its marks are the means around their 10% and 90% points. Its count includes its share of the bonds, so a formally empty shell has one too.", "Energies are from the Fermi level, and states are counted down to −12 eV, or −17 for Y 4d. A shell may have gaps between its marks, so its centre is a mean and needn't be a level. Weight in a distant band can pull a mark far out, and the centre too.", "Densities of states are of both spins, and are converged to about 5%, except beside narrow peaks and in dips. Those at the Fermi level are averaged over about 0.1 eV, so beside a steep edge they take in its tail.", "The rest of the states lies in shells that aren't named, such as most elements' outer s, or in no orbital, as between the atoms. Most metals' empty p shells aren't projected on, so their neighbours' counts and shares take in part of that weight.", "The d shell of Y is wide enough to take in part of the neighbours' states, so its weight in the filled states and at the Fermi level can be too high."], "values": {"filled_shells": {"Y 4d": {"electrons_per_atom": 2.0, "centre_eV": -1.46, "lower_mark_eV": -3.2, "upper_mark_eV": -0.2}, "Rh 4d": {"electrons_per_atom": 8.5, "centre_eV": -2.62, "lower_mark_eV": -3.4, "upper_mark_eV": -1.5}}, "states_at_the_fermi_level_per_eV_per_atom": 0.97, "mean_states_per_eV_per_atom_in_ranges_from_the_fermi_level": {"−1.5 to 0 eV": 0.78, "−0.3 to 0 eV": 1.0, "0 to 0.3 eV": 0.93, "0 to 1.5 eV": 1.1}, "shares_at_the_fermi_level_percent": {"Y 4d": 76, "Rh 4d": 6, "the rest": 18}, "states_at_the_fermi_level_per_eV_per_atom_of_its_element": {"Y 4d": 1.11, "Rh 4d": 0.25}}, "structure": {"cell": {"a": 9.454, "b": 9.676, "c": 10.439}, "sites": [["Y", "8l", 0, 0.2002, 0.2359], ["Y", "8m", 0.3098, 0, 0.3245], ["Y", "8n", 0.287, 0.1809, 0], ["Mg", "2a", 0, 0, 0], ["Mg", "2c", 0.5, 0.5, 0], ["Rh", "4g", 0, 0.3279, 0], ["Rh", "4j", 0.5, 0, 0.1287]], "relaxed_in": "r²SCAN", "starting_structure": "a calculated one from the Alexandria database"}, "ground_state": {"method": "r²SCAN", "program": "our DFT code", "energy_above_hull_meV_per_atom": 19, "magnetic_order": "none"}, "notes_on_the_results": {"notes": ["Within 1.5 eV of the Fermi level the density of states, per eV and atom and averaged over about 0.1 eV, is highest (1.77) at +1.25 eV. Within 1.5 eV of the Fermi level it is lowest (0.48) at the lower end of that range."]}, "run_times": {"this_property": ["Our DFT code, r²SCAN single point with density of states (18 atoms, 6×6×6 k-mesh, 10×10×10 k-mesh for the density of states): 82 s on 16 vCPUs (AMD EPYC)."]}}